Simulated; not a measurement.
{"formula": "Rb2KCrF6", "space_group": "Fm-3m", "property": "band gap", "method": {"name": "HSE06, without phonons or spin–orbit coupling", "program": "dft", "known_error": "In our tests on 44 magnetic insulators of 3d metals, HSE06 missed the measured gap, mostly an edge of absorption, by 0.7 eV on average, and was usually too wide."}, "notes": ["Excitations within a partly filled d shell can absorb light far below this gap.", "The remaining notes are on the crystal's structure and ground state.", "r²SCAN+U can choose the wrong magnetic order, or give one to a crystal that really has none."], "caution": "The crystal's structure or ground state is in some doubt; see the notes after the results.", "structure": {"cell": {"a": 8.814}, "sites": [["Rb", "8c", 0.25, 0.25, 0.25], ["K", "4a", 0, 0, 0], ["Cr", "4b", 0.5, 0.5, 0.5], ["F", "24e", 0.2829, 0, 0]], "relaxed_in": "r²SCAN+U (U = 1 eV on Cr)", "starting_structure": "a measured one from the Crystallography Open Database"}, "values": {"band_gap_eV": 6.02, "gap_type": "direct", "valence_top_at": "X", "conduction_bottom_at": "X", "least_direct_gap_eV": 6.02, "sizes_of_the_largest_moments_within_atomic_spheres_μB": {"Cr": 2.43}}, "ground_state": {"method": "r²SCAN+U", "program": "dft", "energy_above_hull_meV_per_atom": 0, "band_gap_eV": 4.27, "magnetic_order": "ferromagnetic", "kind_of_order_is_decided_in_this_method": false}, "notes_on_the_results": {"notes": ["Both edges belong to the majority spin.", "The remaining notes are on the crystal's structure and ground state.", "The magnetic order is undecided, since the lowest states are too close to rank with confidence."]}, "run_times": {"this_property": ["HSE06 single point with band energies (10 atoms, 3×3×3 k-mesh, bands at 3 k-points, spin-polarised): 16 s on 16 vCPUs (AMD EPYC)."]}}